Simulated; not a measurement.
{"title": "Selective deposition: binding and first reactions of SiMe₂Cl₂ [dichlorodimethylsilane] on amorphous Si₃N₄ with 4.3 NH₂ and 4.3 NH per nm²", "notation": "A star marks what is bound to the surface. Me is methyl.", "series": [{"series": "Selective deposition: SiMe₂Cl₂ [dichlorodimethylsilane] on each surface", "what_changes": "the surface"}, {"series": "Selective deposition: each inhibitor on amorphous Si₃N₄ with 4.3 NH₂ and 4.3 NH per nm²", "what_changes": "the inhibitor"}], "method": {"slab": "The slab was cut from a glass that learned NEP potentials quenched from the melt, and that r²SCAN+rVV10 relaxed to zero stress. Its lower part is held, and the cut bonds there are capped with H. The learned PET-MAD-S 1.6 annealed both the glass and the slab's top, and r²SCAN+rVV10 then chose among several forms. For this record DFT relaxed all but the 39 held atoms of the slab's 105 (Si₃₁N₄₆H₂₈), in a periodic cell of 10.73 by 10.87 Å at 87° (1.16 nm²) that is 30 Å high.", "dft": "Plane-wave PAW DFT, with a cutoff of 510 eV (around which the plane waves fade out), the Γ point alone, Gaussian smearing of 0.01 eV and a dipole correction. Each gas is one molecule in a box, at the same cutoff. Structures were converged on r²SCAN+rVV10's own forces, to 0.03 eV/Å unless a doubt says otherwise, by our optimiser, in which a learned potential only chooses the next point. Each energy is then a single point with a search for lower electronic states, magnetic ones included. The values in HSE06-D3(BJ), optB88-vdW, rev-vdW-DF2 and ωB97M-V are such single points on r²SCAN+rVV10's structures, and not those methods' own minima or saddles.", "search_for_poses": "Poses of the whole molecule were proposed by the learned potential PET-MAD-S 1.6.0 and another learned potential, from 240 starts and by brief heating. DFT relaxed 6 of the lowest. The bound state is the lowest that stayed whole, of those and of the reactions' own starts, and a lower one may exist.", "search_for_reactions": "The sorts of reaction were chosen by rule, from the molecule's groups and the face's sites. Each was searched with the potential PET-MAD (PET-MAD-S 1.6, learned from r²SCAN without spin), with D3(BJ) added, from many docked starts at a few sites of each kind and from the lowest poses, by climbing from half-made bonds and by driving them. A second search with a learned potential proposed further paths. DFT followed the likeliest paths of the likeliest sorts, going by their tops and by how firmly their products are held. A product is its own path's, and a lower one may lie at another site. A saddle has a negative curvature in DFT, and was followed down on both sides. No barrier was searched for between the gas, the bound state and a path's own start, unless its outcome or doubts say so. A lower path, or another reaction altogether, may exist.", "warnings": "The optimiser's points go through the program's interface for dynamics, which can warn of a trajectory's energy whenever the search jumps to an unrelated structure. A real change of electronic state at a given structure shows against its single point, and is then listed as a doubt.", "states": "All of these are r²SCAN+rVV10's, unless a key names another method. An atom's number is its place in the cell, and a bonded neighbour is any atom within about 1.3 times the sum of the covalent radii, which at a saddle can be a mere contact. Energies count from the surface before the step, with any arriving gas far away. An imaginary wavenumber is from DFT's curvature along a direction that the optimiser's model gave, so its size is a lower limit. A slab's gap and edges are those of the whole thin slab at its k-points, surface states and underside included, so they aren't the material's own. Where a molecule has no bound empty level, its LUMO is a state of its box. The dipole is the whole cell's, and is positive where its positive end is on top. Positions are those of the molecule and the atoms that hold it, with the vacuum along +z."}, "known_errors": ["This method's transition states missed our check against measurements: r²SCAN+rVV10 put 18 of 19, mostly of small molecules on silicon and metals, lower against the gas than experiments do, and was off by 0.38 eV on average (76% of their mean size, or 3.7 decades in a rate at 250 °C), and rev-vdW-DF2 by 0.30 eV (59%). A second check judged r²SCAN+rVV10's mean errors by pass marks that we fixed beforehand. Its measurements are mostly of small molecules, and its desorptions mostly of weakly bound ones, near 200 K. The 55 free-energy barriers to desorption from metals were 22% off, mostly too high, which passes, but is no better than guessing one value for all (rev-vdW-DF2 was 30% off, mostly too low, and misses). Without Au and Ag r²SCAN+rVV10's error is 32%, which would miss. The 31 on bare oxides and graphite were 18% off, which passes (rev-vdW-DF2 was 29% off, and misses). The 20 prefactors of desorption were 1.5 decades off, mostly too high, which only just passes, but is no better than guessing one value for all. The 16 free-energy barriers to a first reaction on metals were 26% off, mostly too low, which misses (rev-vdW-DF2 was 26% off, mostly too low, and misses). The 14 free-energy barriers to a layer's decomposition on metals were 51% off, mostly too high, which misses, and is no better than guessing one value for all (rev-vdW-DF2 was 50% off, and misses). The worst was four times too high, in a perfect layer that left its fragments no free site, and 3 more layers gave no value. The 10 chances that a precursor reacts at a collision were 4.2 decades off, too high in 8, which misses, and is no better than guessing one value for all (rev-vdW-DF2 was 4.0 decades off, too high in 8, and misses). About half of those references are our estimates from the dose that saturates a face, whereas the calculation is for its best site. The 12 chances that H₂ or CH₄ reacts at a collision with a metal were 1.6 decades off, too high in 12, which passes (rev-vdW-DF2 was 1.0 decades off, too high in 10, and passes). The 43 full layers' densities were 27% off, which misses. On metals the outcome was right for 42 of 43 molecules that react on heating, and 18 of 27 that leave whole, which misses. Another 5 of its slowest cases hadn't ended. No rate was checked for a precursor of Mo, Ru or Hf, on a native oxide, or for any precursor on a layer.", "In r²SCAN+rVV10, 39 bound states moved by 0.02 eV on average (1% of the binding), and by 0.2 eV at most. The tops of 34 fastest reactions moved by 0.11 eV (11% of the barrier): four were lower by 0.1 to 0.5 eV, and three were higher, the worst by 0.8 and 1.2 eV. Once a slower reaction's top fell by 0.5 eV, which made it the fastest. Both searches share their potentials and their rules for sites, so they can miss the same path.", "Outside the rates, energies are electronic ones, extrapolated to no smearing, with no zero-point, thermal or entropy terms and no spin–orbit coupling. They hold for this slab and coverage, and the slab's size wasn't varied for this case.", "The face is one ideal slab, without steps, defects or impurities other than any that its description names, and it carries one such molecule in each cell.", "These are calculated steps on ideal slabs, and no forecast of whether or where a film grows, even where the methods agree. A rule that we built on such steps called 22 of 50 published cases of selective deposition rightly (44%), where always saying “no selectivity” gets 25.", "The Si₃N₄ slab isn't in its lowest form. The values here count from the slab as it was prepared, unless they say otherwise."], "doubts": ["This is one patch of 1.2 nm² of one glass, whose sites differ from each other and from other patches'. Its top has tetrahedra that share an edge, which may be unusually reactive."], "binding": {"value": {"quantity": "adsorption energy, which is negative where it binds. With its sign turned it's the barrier to desorption, if none lies in the way of adsorption", "eV": {"r²SCAN+rVV10": -0.58, "HSE06-D3(BJ)": -0.78, "optB88-vdW": -0.68, "rev-vdW-DF2": -0.52, "ωB97M-V": -0.69}, "agreement": "The slab's 5 methods with dispersion agree on the sign, and span 0.26 eV, or 45% of r²SCAN+rVV10's value."}, "relaxed_poses_above_the_lowest_in_r²SCAN+rVV10_eV": "0.00 (it reacted), 0.25, 0.26, 0.30, 0.32, 0.34. These are the relaxations' own energies, before any search for a lower magnetic state.", "held_by": "1 bond between its Si and the face's N and 4 hydrogen bonds between its Cl and the face's H", "shortest_distances_Å": {"its Si to the face's N": 1.84, "its Cl to the face's H": 2.4}, "its_most_stretched_bond": "Si–Cl, by 15%", "states": {"the surface alone": {"bonded_neighbours_Å": {"N72": "H90 1.01, Si69 1.74, Si59 1.75", "H90": "N72 1.01"}, "bader_charges_e": {"N72": -1.96, "H90": 0.37}, "gap_eV": {"r²SCAN+rVV10": 3.77, "HSE06-D3(BJ)": 4.4}, "band_edges_from_the_vacuum_eV": {"r²SCAN+rVV10": {"highest_filled": -4.53, "lowest_empty": -0.76}, "HSE06-D3(BJ)": {"highest_filled": -5.15, "lowest_empty": -0.75}}, "dipole_e_Å": 0.48}, "the free molecule": {"bonded_neighbours_Å": {"Si106": "C107 1.85, C111 1.85, Cl116 2.06, Cl115 2.06", "Cl115": "Si106 2.06"}, "bader_charges_e": {"Si106": 2.97, "Cl115": -0.79}, "homo_lumo_gap_eV": {"r²SCAN+rVV10": 7.33, "HSE06-D3(BJ)": 7.61}}, "the bound molecule": {"bonded_neighbours_Å": {"N72": "H90 1.03, Si106 1.84, Si69 1.86, Si59 1.87", "H90": "N72 1.03", "Si106": "N72 1.84, C107 1.86, C111 1.87, Cl115 2.34, Cl116 2.38", "Cl115": "Si106 2.34"}, "bader_charges_e": {"N72": -2.06, "H90": 0.45, "Si106": 2.92, "Cl115": -0.8, "sum over the atoms from the gas": -0.04}, "gap_eV": {"r²SCAN+rVV10": 4.07, "HSE06-D3(BJ)": 4.93}, "dipole_e_Å": -0.19}}, "vibrations": {"method": "r²SCAN+rVV10, harmonic, with imaginary wavenumbers written as negative", "moving_atoms": "C2H7Cl2NSi", "zero_point_energy_less_the_reactants_eV": 0.05, "wavenumbers_per_cm": [3260, 3139, 3134, 3119, 3100, 3033, 3017, 1458, 1453, 1443, 1442, 1272, 1269, 1264, 1021, 869, 854, 821, 806, 793, 721, 646, 535, 500, 334, 316, 263, 248, 229, 215, 200, 160, 134, 118, 102, 75, 70, 57, 43]}, "positions_Å": "Si59 -0.11 8.56 12.38; Si69 2.21 9.35 12.80; N72 0.99 8.49 13.90; H90 1.30 7.51 13.92; Si106 0.91 8.77 15.72; C107 -0.09 7.43 16.54; H108 0.54 6.74 17.09; H109 -0.83 7.87 17.21; H110 -0.63 6.87 15.77; C111 1.81 10.07 16.70; H112 1.15 10.85 17.08; H113 2.60 10.51 16.09; H114 2.30 9.57 17.54; Cl115 -0.94 10.16 15.41; Cl116 2.94 7.53 15.73"}, "reactions": [{"sort": "exchange of its Cl with the face's N–H", "equation": "N–H* + SiMe₂Cl₂ → N–SiMe₂Cl* + HCl", "reacting_bonds": {"where_the_path's_search_began": "at an NH bonded to two Si, with the proton brought to an NH bonded to two Si", "bonds_to_form": ["Si106–N72"], "bonds_to_break": ["N72–H90", "Si106–Cl116"], "pairs_that_the_search_drew_together": ["H90–Cl116", "H90–N65"]}, "outcome": "Three saddles were found on the path.", "doubts": ["Some of these results are doubtful; see the notes after them."], "values": [{"quantity": "barrier, from the bound molecule to the highest later saddle", "eV": {"r²SCAN+rVV10": 0.41, "HSE06-D3(BJ)": 0.46, "optB88-vdW": 0.4, "rev-vdW-DF2": 0.4, "ωB97M-V": 0.56}, "agreement": "The slab's 5 methods with dispersion span 0.16 eV, or 39% of r²SCAN+rVV10's value."}, {"quantity": "energy of the highest later saddle, from the reactants apart", "eV": {"r²SCAN+rVV10": -0.16, "HSE06-D3(BJ)": -0.32, "optB88-vdW": -0.28, "rev-vdW-DF2": -0.12, "ωB97M-V": -0.13}, "agreement": "The slab's 5 methods with dispersion agree on the sign, and span 0.20 eV, or 125% of r²SCAN+rVV10's value."}, {"quantity": "energy of an earlier saddle, which the molecule crosses as it binds, from the reactants apart", "eV": {"r²SCAN+rVV10": 0.03, "HSE06-D3(BJ)": -0.12, "optB88-vdW": -0.1, "rev-vdW-DF2": 0.06, "ωB97M-V": -0.05}, "agreement": "The slab's 5 methods with dispersion disagree on the sign, and span 0.18 eV."}, {"quantity": "largest rise to a saddle on the path itself, between the two states that give it in r²SCAN+rVV10", "definition": "The energy of saddle 3 less that of intermediate 2. It's the path's largest rise from a minimum to a later saddle.", "eV": {"r²SCAN+rVV10": 0.65, "HSE06-D3(BJ)": 0.72, "optB88-vdW": 0.68, "rev-vdW-DF2": 0.65, "ωB97M-V": 0.77}, "agreement": "The slab's 5 methods with dispersion span 0.12 eV, or 18% of r²SCAN+rVV10's value."}, {"quantity": "reaction energy with all the products on the surface, from the reactants apart", "eV": {"r²SCAN+rVV10": -1.25, "HSE06-D3(BJ)": -1.5, "optB88-vdW": -1.34, "rev-vdW-DF2": -1.14, "ωB97M-V": -1.31}, "agreement": "The slab's 5 methods with dispersion agree on the sign, and span 0.36 eV, or 29% of r²SCAN+rVV10's value."}, {"quantity": "reaction energy with the by-product in the gas, from the reactants apart", "eV": {"r²SCAN+rVV10": -0.2, "HSE06-D3(BJ)": -0.39, "optB88-vdW": -0.33, "rev-vdW-DF2": -0.2, "ωB97M-V": -0.32}, "agreement": "The slab's 5 methods with dispersion agree on the sign, and span 0.19 eV, or 95% of r²SCAN+rVV10's value."}, {"quantity": "desorption energy of the by-product, which includes the surface's relaxation afterwards, with no barrier searched for", "eV": {"r²SCAN+rVV10": 1.05, "HSE06-D3(BJ)": 1.12, "optB88-vdW": 1.01, "rev-vdW-DF2": 0.95, "ωB97M-V": 1.0}, "agreement": "The slab's 5 methods with dispersion agree on the sign, and span 0.17 eV, or 16% of r²SCAN+rVV10's value."}], "states": [{"state": "the path's start", "is": "a minimum", "energy_eV": -0.36, "lengths_Å": {"Si106–N72": 3.75, "N72–H90": 1.01, "Si106–Cl116": 2.06, "H90–Cl116": 3.18, "H90–N65": 4.14}, "bonded_neighbours_Å": {"N65": "H89 1.01, Si64 1.69, Si47 1.71", "N72": "H90 1.01, Si69 1.74, Si59 1.76", "H90": "N72 1.01", "Si106": "C107 1.85, C111 1.85, Cl116 2.06, Cl115 2.07", "Cl116": "Si106 2.06"}, "bader_charges_e": {"N65": -2.04, "N72": -1.96, "H90": 0.37, "Si106": 2.97, "Cl116": -0.79, "sum over the atoms from the gas": 0.0}, "gap_eV": {"r²SCAN+rVV10": 3.6, "HSE06-D3(BJ)": 4.12}, "dipole_e_Å": 0.69}, {"state": "saddle 1", "is": "a saddle", "energy_eV": 0.03, "lengths_Å": {"Si106–N72": 2.37, "N72–H90": 1.02, "Si106–Cl116": 2.12, "H90–Cl116": 2.84, "H90–N65": 3.89}, "angles_deg": {"H90–N72–Si106": 90, "Cl116–Si106–N72": 79}, "imaginary_wavenumber_per_cm": 77, "bonded_neighbours_Å": {"N65": "H89 1.01, Si64 1.69, Si47 1.71", "N72": "H90 1.02, Si69 1.79, Si59 1.80, Si106 2.37", "H90": "N72 1.02", "Si106": "C107 1.87, C111 1.88, Cl116 2.12, Cl115 2.13, N72 2.37", "Cl116": "Si106 2.12"}, "bader_charges_e": {"N65": -2.05, "N72": -1.94, "H90": 0.4, "Si106": 2.92, "Cl116": -0.8}, "gap_eV": {"r²SCAN+rVV10": 3.89, "HSE06-D3(BJ)": 4.6}, "dipole_e_Å": 0.08}, {"state": "intermediate 1", "is": "a minimum", "energy_eV": -0.58, "lengths_Å": {"Si106–N72": 1.84, "N72–H90": 1.03, "Si106–Cl116": 2.37, "H90–Cl116": 2.45, "H90–N65": 3.89}, "bonded_neighbours_Å": {"N65": "H89 1.01, Si64 1.69, Si47 1.71", "N72": "H90 1.03, Si106 1.84, Si69 1.86, Si59 1.87", "H90": "N72 1.03", "Si106": "N72 1.84, C107 1.86, C111 1.87, Cl115 2.34, Cl116 2.37", "Cl116": "Si106 2.37"}, "bader_charges_e": {"N65": -2.05, "N72": -2.06, "H90": 0.45, "Si106": 2.92, "Cl116": -0.79}, "gap_eV": {"r²SCAN+rVV10": 4.07, "HSE06-D3(BJ)": 4.94}, "dipole_e_Å": -0.2}, {"state": "saddle 2", "is": "a saddle", "energy_eV": -0.56, "lengths_Å": {"Si106–N72": 1.82, "N72–H90": 1.03, "Si106–Cl116": 2.72, "H90–Cl116": 2.45, "H90–N65": 3.91}, "angles_deg": {"H90–N72–Si106": 98, "Cl116–Si106–N72": 77}, "imaginary_wavenumber_per_cm": 74, "bonded_neighbours_Å": {"N65": "H89 1.01, Si64 1.69, Si47 1.71", "N72": "H90 1.03, Si106 1.82, Si69 1.85, Si59 1.88", "H90": "N72 1.03", "Si106": "N72 1.82, C107 1.85, C111 1.86, Cl115 2.20", "Cl116": "none"}, "bader_charges_e": {"N65": -2.05, "N72": -2.08, "H90": 0.46, "Si106": 2.93, "Cl116": -0.78}, "gap_eV": {"r²SCAN+rVV10": 4.07, "HSE06-D3(BJ)": 4.93}, "dipole_e_Å": -0.17}, {"state": "intermediate 2", "is": "a minimum", "energy_eV": -0.82, "lengths_Å": {"Si106–N72": 1.78, "N72–H90": 1.04, "Si106–Cl116": 5.23, "H90–Cl116": 3.89, "H90–N65": 3.78}, "bonded_neighbours_Å": {"N65": "H89 1.02, Si64 1.69, Si47 1.71", "N72": "H90 1.04, Si106 1.78, Si69 1.89, Si59 1.90", "H90": "N72 1.04", "Si106": "N72 1.78, C111 1.84, C107 1.85, Cl115 2.08", "Cl116": "none"}, "bader_charges_e": {"N65": -2.06, "N72": -2.07, "H90": 0.46, "Si106": 3.01, "Cl116": -0.82}, "gap_eV": {"r²SCAN+rVV10": 4.0, "HSE06-D3(BJ)": 4.83}, "dipole_e_Å": 0.09}, {"state": "saddle 3", "is": "a saddle", "energy_eV": -0.16, "lengths_Å": {"Si106–N72": 1.74, "N72–H90": 1.44, "Si106–Cl116": 3.31, "H90–Cl116": 1.51, "H90–N65": 4.79}, "angles_deg": {"H90–N72–Si106": 90, "Cl116–Si106–N72": 62}, "imaginary_wavenumber_per_cm": 694, "bonded_neighbours_Å": {"N65": "H89 1.01, Si64 1.69, Si47 1.71", "N72": "Si106 1.74, Si69 1.81, Si59 1.87", "H90": "Cl116 1.51", "Si106": "N72 1.74, C107 1.85, C111 1.86, Cl115 2.11", "Cl116": "H90 1.51"}, "bader_charges_e": {"N65": -2.05, "N72": -2.25, "H90": 0.42, "Si106": 3.01, "Cl116": -0.6}, "gap_eV": {"r²SCAN+rVV10": 4.0, "HSE06-D3(BJ)": 4.75}, "dipole_e_Å": 0.16}, {"state": "the path's end", "is": "a minimum", "energy_eV": -1.25, "lengths_Å": {"Si106–N72": 1.7, "N72–H90": 2.88, "Si106–Cl116": 4.75, "H90–Cl116": 2.17, "H90–N65": 5.45}, "bonded_neighbours_Å": {"N65": "H89 1.02, Si64 1.69, Si47 1.71", "N72": "Si106 1.70, Si69 1.73, Si59 1.76", "H90": "N57 1.05", "Si106": "N72 1.70, C111 1.85, C107 1.85, Cl115 2.13", "Cl116": "none"}, "bader_charges_e": {"N65": -2.06, "N72": -2.39, "H90": 0.45, "Si106": 3.03, "Cl116": -0.8}, "gap_eV": {"r²SCAN+rVV10": 4.23, "HSE06-D3(BJ)": 5.1}, "dipole_e_Å": -0.24, "other_bonds_since_the_reactants": "N43–Si52 and N57–H90 formed"}, {"state": "the surface after the step", "is": "a minimum", "lengths_Å": {"Si106–N72": 1.68}, "bonded_neighbours_Å": {"N65": "H89 1.01, Si64 1.69, Si47 1.71", "N72": "Si106 1.68, Si69 1.76, Si59 1.77", "Si106": "N72 1.68, C111 1.85, C107 1.86, Cl115 2.13"}, "bader_charges_e": {"N65": -2.05, "N72": -2.39, "Si106": 3.03}, "gap_eV": {"r²SCAN+rVV10": 3.85, "HSE06-D3(BJ)": 4.51}, "band_edges_from_the_vacuum_eV": {"r²SCAN+rVV10": {"highest_filled": -4.73, "lowest_empty": -0.88}, "HSE06-D3(BJ)": {"highest_filled": -5.36, "lowest_empty": -0.85}}, "dipole_e_Å": 0.35}, {"state": "the leaving gas", "is": "a molecule of HCl", "lengths_Å": {"H90–Cl116": 1.28}, "bonded_neighbours_Å": {"H90": "Cl116 1.28", "Cl116": "H90 1.28"}, "bader_charges_e": {"H90": 0.29, "Cl116": -0.29}, "homo_lumo_gap_eV": {"r²SCAN+rVV10": 7.77, "HSE06-D3(BJ)": 8.29}}], "positions_Å": {"saddle 3": "Si47 10.03 5.74 11.45; Si59 10.65 8.54 12.43; Si64 7.92 7.50 12.57; N65 8.72 6.01 12.51; Si69 12.92 9.39 12.81; N72 11.73 8.65 13.95; H89 8.62 5.34 13.26; H90 12.72 7.76 14.48; Si106 11.16 8.99 15.57; C107 10.39 7.45 16.23; H108 11.16 6.69 16.38; H109 9.88 7.63 17.18; H110 9.66 7.03 15.52; C111 12.44 9.76 16.67; H112 11.97 10.45 17.37; H113 13.18 10.31 16.07; H114 12.97 8.99 17.22; Cl115 9.59 10.40 15.56; Cl116 13.94 7.23 15.21", "the surface after the step": "Si47 10.04 5.74 11.45; Si59 10.63 8.57 12.38; Si64 7.92 7.51 12.55; N65 8.72 6.02 12.51; Si69 12.87 9.37 12.82; N72 11.60 8.75 13.86; H89 8.60 5.33 13.25; Si106 11.23 8.74 15.50; C107 10.44 7.15 16.07; H108 11.20 6.38 16.19; H109 9.93 7.28 17.03; H110 9.72 6.78 15.34; C111 12.69 9.22 16.54; H112 12.42 9.32 17.59; H113 13.12 10.15 16.18; H114 13.46 8.44 16.45; Cl115 9.72 10.19 15.89"}, "notes_on_the_results": {"doubts": ["The bound molecule, or a like form of it, lies on its path, past a saddle at +0.03 eV in r²SCAN+rVV10. That saddle counts in the rate from the gas and in desorption, though another way in might be lower. The top that is given is the highest after it, and its vibrations are estimated.", "At its path's end the HCl has given its proton to another atom, so its desorption energy includes its forming again.", "By the path's end, N57–H90 formed too. The energies include that."]}}, {"sort": "a reaction in which its Si–Cl bond parts", "equation": "SiMe₂Cl₂ → SiC₂H₆Cl* + Cl*", "reacting_bonds": {"where_the_path's_search_began": "as in a pose that reacted while it was relaxed", "bonds_to_form": ["Si106–N94"], "bonds_to_break": ["Si106–Cl115"]}, "outcome": "One saddle was found on the path.", "values": [{"quantity": "barrier, from the bound molecule to the highest saddle", "eV": {"r²SCAN+rVV10": 0.81, "HSE06-D3(BJ)": 0.88, "optB88-vdW": 0.78, "rev-vdW-DF2": 0.76, "ωB97M-V": 0.9}, "agreement": "The slab's 5 methods with dispersion span 0.14 eV, or 17% of r²SCAN+rVV10's value."}, {"quantity": "energy of the highest saddle, from the reactants apart", "eV": {"r²SCAN+rVV10": 0.24, "HSE06-D3(BJ)": 0.1, "optB88-vdW": 0.09, "rev-vdW-DF2": 0.24, "ωB97M-V": 0.2}, "agreement": "The slab's 5 methods with dispersion agree on the sign, and span 0.15 eV, or 62% of r²SCAN+rVV10's value."}, {"quantity": "reaction energy with all the products on the surface, from the reactants apart", "eV": {"r²SCAN+rVV10": -0.83, "HSE06-D3(BJ)": -1.03, "optB88-vdW": -0.95, "rev-vdW-DF2": -0.79, "ωB97M-V": -0.81}, "agreement": "The slab's 5 methods with dispersion agree on the sign, and span 0.24 eV, or 29% of r²SCAN+rVV10's value."}], "notes": ["Where two minima follow each other on the path, the saddle between them wasn't located. They can differ in conformation or in bonding."], "states": [{"state": "the saddle", "is": "a saddle", "energy_eV": 0.24, "lengths_Å": {"Si106–N94": 2.12, "Si106–Cl115": 2.21}, "angles_deg": {"Cl115–Si106–N94": 79}, "imaginary_wavenumber_per_cm": 66, "bonded_neighbours_Å": {"N94": "H95 1.01, H96 1.03, Si62 1.80, Si106 2.12", "Si106": "C107 1.86, C111 1.88, N94 2.12, Cl116 2.19, Cl115 2.21", "Cl115": "Si106 2.21"}, "bader_charges_e": {"N94": -1.62, "Si106": 2.91, "Cl115": -0.79, "sum over the atoms from the gas": -0.05}, "gap_eV": {"r²SCAN+rVV10": 3.73, "HSE06-D3(BJ)": 4.58}, "dipole_e_Å": -0.1}, {"state": "the path's end", "is": "a minimum", "energy_eV": -0.83, "lengths_Å": {"Si106–N94": 1.81, "Si106–Cl115": 3.52}, "bonded_neighbours_Å": {"N94": "H95 1.05, H96 1.10, Si106 1.81, Si62 1.82", "Si106": "N94 1.81, C107 1.83, C111 1.84, Cl116 2.08", "Cl115": "none"}, "bader_charges_e": {"N94": -1.87, "Si106": 3.0, "Cl115": -0.78, "sum over the atoms from the gas": 0.03}, "gap_eV": {"r²SCAN+rVV10": 3.78, "HSE06-D3(BJ)": 4.65}, "dipole_e_Å": 0.12}]}], "rates": {"about": "Rates are by transition-state theory, from each named method's energies on r²SCAN+rVV10's structures, with a value for each temperature. The spread is the range of the methods' logarithms. rev-vdW-DF2 and optB88-vdW are close kin, so their agreement shows little. Gases are ideal, with their translation, rigid rotation, symmetry number and spin. Calculated vibrations are r²SCAN+rVV10's harmonic ones, of the whole molecule and of the surface's light atoms that it engages. A small imaginary one counts as real, and any under 50 cm⁻¹ is raised to that. Estimated vibrations come from a rule of ours, which turns a gas's rigid motions into soft vibrations and is fitted to calculated ones, so their prefactors are only typical ones. On 919 calculated states, most of them outside that fit, it misses the free energy's thermal part by 12% on average (about 13-fold in a rate at 280 °C), and by far more with bulky ligands, so it's shifted to match a like calculated state where there is one. Every site is taken to cover 0.2 nm², to match the calculated one, to ignore its neighbours and to trap each molecule that strikes it while it's empty. Desorption follows from that by detailed balance. Where an earlier saddle lies between the gas and the bound molecule, desorption has to cross that too. “At once” marks a constant over kT/h, about 10¹³ s⁻¹, where this theory fails and no spread is given. A reaction's rate is how fast an unreacted site is converted for good, if that were its only reaction. A product can fall back until its by-product leaves, or until a further step uses it up, which is assumed to take a second. Only the time that a site spends unreacted is counted, so a rate can exceed that step's. The rate includes the wait for a molecule, so it can't exceed the collisions, and methods that all reach that limit may still differ on the barrier. Tunnelling, other conformers and a weakly bound molecule's free gliding are left out, so the spread isn't the whole error. These are single steps on an ideal face, and not rates of growth.", "celsius": [150, 250, 350, 450], "gas_pressure_Pa": 10, "log10_collisions_with_a_site_per_second": [4.4, 4.3, 4.3, 4.2], "the_whole_molecule": {"vibrations": "calculated", "entropy_of_adsorption_J_per_mol_K_at_250_C_and_1_bar": -177, "desorption": {"log10_prefactor_per_second_at_250_C": 12.4, "arrhenius_activation_energy_eV_at_250_C": {"r²SCAN+rVV10": 0.61, "rev-vdW-DF2": 0.58, "optB88-vdW": 0.57, "HSE06-D3(BJ)": 0.66, "ωB97M-V": 0.64}, "log10_rate_constant_per_second": {"r²SCAN+rVV10": [5.2, 6.6, 7.5, 8.2], "rev-vdW-DF2": [5.5, 6.8, 7.7, 8.4], "optB88-vdW": [5.6, 6.9, 7.8, 8.4], "HSE06-D3(BJ)": [4.6, 6.1, 7.1, 7.8], "ωB97M-V": [4.8, 6.3, 7.2, 8.0], "spread": [1.0, 0.8, 0.7, 0.6]}}, "log10_share_of_sites_taken_if_it_did_not_react": {"r²SCAN+rVV10": [-7.6, -8.7, -9.4, -9.9], "rev-vdW-DF2": [-8.2, -9.2, -9.8, -10.3], "optB88-vdW": [-6.3, -7.6, -8.5, -9.2], "HSE06-D3(BJ)": [-5.1, -6.7, -7.7, -8.5], "ωB97M-V": [-6.2, -7.6, -8.5, -9.1], "spread": [3.1, 2.5, 2.1, 1.8]}}, "reactions": [{"equation": "N–H* + SiMe₂Cl₂ → N–SiMe₂Cl* + HCl", "vibrations": "calculated and estimated", "over_its_transition_state_from_the_bound_molecule": {"log10_prefactor_per_second_at_250_C": 13.5, "arrhenius_activation_energy_eV_at_250_C": {"r²SCAN+rVV10": 0.46, "rev-vdW-DF2": 0.45, "optB88-vdW": 0.45, "HSE06-D3(BJ)": 0.5, "ωB97M-V": 0.61}, "log10_rate_constant_per_second": {"r²SCAN+rVV10": [8.0, 9.0, 9.8, 10.3], "rev-vdW-DF2": [8.2, 9.2, 9.9, 10.4], "optB88-vdW": [8.2, 9.2, 9.9, 10.4], "HSE06-D3(BJ)": [7.5, 8.6, 9.4, 10.0], "ωB97M-V": [6.2, 7.6, 8.6, 9.3], "spread": [2.0, 1.6, 1.3, 1.1]}}, "log10_reverse_rate_constant_per_second": {"r²SCAN+rVV10": [-0.6, 2.1, 3.9, 5.2], "rev-vdW-DF2": [0.2, 2.7, 4.4, 5.6], "optB88-vdW": [-0.2, 2.4, 4.1, 5.4], "HSE06-D3(BJ)": [-1.6, 1.2, 3.1, 4.5], "ωB97M-V": [-1.7, 1.1, 3.1, 4.5], "spread": [1.9, 1.6, 1.3, 1.1]}, "desorption_of_its_by_product": {"log10_prefactor_per_second_at_250_C": 15.9, "arrhenius_activation_energy_eV_at_250_C": {"r²SCAN+rVV10": 0.91, "rev-vdW-DF2": 0.8, "optB88-vdW": 0.87, "HSE06-D3(BJ)": 0.97, "ωB97M-V": 0.85}, "log10_rate_constant_per_second": {"r²SCAN+rVV10": [5.1, 7.2, 8.6, 9.6], "rev-vdW-DF2": [6.4, 8.2, 9.4, 10.3], "optB88-vdW": [5.6, 7.6, 8.9, 9.8], "HSE06-D3(BJ)": [4.3, 6.6, 8.0, 9.1], "ωB97M-V": [5.8, 7.7, 9.0, 9.9], "spread": [2.1, 1.6, 1.4, 1.2]}}, "log10_chance_that_a_colliding_molecule_reacts_before_it_leaves": {"r²SCAN+rVV10": [-6.7, -6.4, -6.2, -6.0], "rev-vdW-DF2": [-7.0, -6.6, -6.4, -6.1], "optB88-vdW": [-5.1, -5.1, -5.0, -5.0], "HSE06-D3(BJ)": [-4.9, -4.9, -4.9, -4.9], "ωB97M-V": [-5.8, -5.6, -5.5, -5.4], "spread": [2.1, 1.7, 1.5, 1.2]}, "log10_rate_per_site_per_second_if_it_were_the_only_reaction": {"r²SCAN+rVV10": [-2.4, -2.1, -1.9, -1.7], "rev-vdW-DF2": [-2.7, -2.3, -2.1, -1.9], "optB88-vdW": [-0.7, -0.8, -0.8, -0.8], "HSE06-D3(BJ)": [-0.5, -0.6, -0.6, -0.6], "ωB97M-V": [-1.4, -1.3, -1.2, -1.2], "spread": [2.2, 1.7, 1.5, 1.3]}}, {"equation": "SiMe₂Cl₂ → SiC₂H₆Cl* + Cl*", "note": "By r²SCAN+rVV10 at 250 °C its product mostly falls back, so its rate rests on the assumed further step, and would be higher if that is quicker.", "vibrations": "calculated and estimated", "over_its_transition_state_from_the_bound_molecule": {"log10_prefactor_per_second_at_250_C": 12.4, "log10_rate_constant_per_second": {"r²SCAN+rVV10": [2.8, 4.6, 5.9, 6.8], "rev-vdW-DF2": [3.4, 5.1, 6.3, 7.1], "optB88-vdW": [3.2, 5.0, 6.2, 7.0], "HSE06-D3(BJ)": [2.0, 4.0, 5.3, 6.3], "ωB97M-V": [1.8, 3.8, 5.2, 6.2], "spread": [1.6, 1.3, 1.1, 0.9]}}, "log10_rate_per_site_per_second_if_it_were_the_only_reaction": {"r²SCAN+rVV10": [-5.0, -6.4, -7.6, -8.5], "rev-vdW-DF2": [-5.3, -6.8, -7.9, -8.7], "optB88-vdW": [-3.4, -5.2, -6.6, -7.6], "HSE06-D3(BJ)": [-3.2, -4.5, -6.0, -7.1], "ωB97M-V": [-5.0, -6.6, -7.7, -8.6], "spread": [2.1, 2.3, 1.9, 1.6]}}]}, "run_times": ["placing of the adsorbate's starts, by geometry alone: 3 s on 4 vCPUs (AMD EPYC).", "relaxations with a learned potential, and not DFT, 2 runs (116 atoms): 1 to 76 s each on one shared H100.", "anneals by molecular dynamics, and relaxations with a learned potential, and not DFT, 3 runs (114 to 116 atoms): 34 to 61 s each on one shared H100.", "search for poses with the learned potential PET-MAD-S 1.6.0 and D3 (116 atoms): 1,108 s on 16 vCPUs (Intel Xeon).", "r²SCAN+rVV10 relaxation, with the learned potential PET-MAD choosing the steps, 12 runs (105 to 116 atoms): 29 to 132 s each on 16 vCPUs (AMD EPYC, Intel Xeon).", "r²SCAN+rVV10 single point, with a search for lower electronic states, 18 runs (105 to 116 atoms): 37 to 170 s each on 16 vCPUs (AMD EPYC, Intel Xeon).", "r²SCAN+rVV10 relaxation of a molecule in the DFT code, with the learned potential PET-MAD choosing the steps, 2 runs (2 to 11 atoms): 17 to 39 s each on 8 vCPUs (AMD EPYC, Intel Xeon).", "r²SCAN+rVV10 single point of a molecule in the DFT code, with a search for lower electronic states, 2 runs (2 to 11 atoms): 21 to 45 s each on 8 vCPUs (AMD EPYC, Intel Xeon).", "search for the step's paths with the learned potential PET-MAD and D3(BJ) (116 atoms): 5,257 s on 16 vCPUs (AMD EPYC).", "first guesses at the step's saddles with the learned potential PET-MAD and D3(BJ) (116 atoms): 643 s on 16 vCPUs (AMD EPYC).", "searches for saddles and their ends with a learned potential, and not DFT, 3 runs (116 atoms): 39 to 246 s each on one shared H100.", "turning groups about their bonds, with no energies: 4 s on 4 vCPUs (AMD EPYC).", "checks of the proposed structures with the learned potential PET-MAD and D3(BJ) (116 atoms): 314 s on 8 vCPUs (AMD EPYC).", "r²SCAN+rVV10 search for saddles and their ends in the DFT code, with the learned potential PET-MAD choosing the steps, 2 runs (116 atoms): 800 to 1,053 s each on 32 vCPUs (AMD EPYC).", "rev-vdW-DF2 single point of a molecule in the DFT code, with a search for lower electronic states, 2 runs (2 to 11 atoms): 18 to 29 s each on 8 vCPUs (AMD EPYC, Intel Xeon).", "optB88-vdW single point of a molecule in the DFT code, with a search for lower electronic states, 2 runs (2 to 11 atoms): 19 to 28 s each on 8 vCPUs (AMD EPYC, Intel Xeon).", "HSE06-D3(BJ) single point of a molecule in the DFT code, with a search for lower electronic states, 2 runs (2 to 11 atoms): 18 to 36 s each on 8 vCPUs (AMD EPYC).", "ωB97M-V single point of a molecule in the DFT code, with a search for lower electronic states, 2 runs (2 to 11 atoms): 40 to 122 s each on 8 vCPUs (AMD EPYC).", "rev-vdW-DF2 single point, with a search for lower electronic states, 2 runs (105 to 116 atoms): 24 to 49 s each on 16 vCPUs (AMD EPYC, Intel Xeon).", "optB88-vdW single point, with a search for lower electronic states, 2 runs (105 to 116 atoms): 27 to 36 s each on 16 vCPUs (AMD EPYC).", "HSE06-D3(BJ) single point, with a search for lower electronic states (105 atoms): 12 s on one H200.", "ωB97M-V single point, with a search for lower electronic states (105 atoms): 26 s on one H200.", "rev-vdW-DF2 single points on 8 structures in the DFT code, with a search for lower electronic states (116 atoms): 976 s on 16 vCPUs (Intel Xeon).", "optB88-vdW single points on 8 structures in the DFT code, with a search for lower electronic states (116 atoms): 215 s on 16 vCPUs (AMD EPYC).", "HSE06-D3(BJ) single points on 8 structures in the DFT code, with a search for lower electronic states (116 atoms): 1,406 s on 16 vCPUs (AMD EPYC).", "ωB97M-V single points on 8 structures in the DFT code, with a search for lower electronic states (116 atoms): 7,804 s on 16 vCPUs (Intel Xeon).", "rev-vdW-DF2 single points on 3 structures in the DFT code, with a search for lower electronic states (116 atoms): 223 s on 16 vCPUs (Intel Xeon).", "optB88-vdW single points on 3 structures in the DFT code, with a search for lower electronic states (116 atoms): 152 s on 16 vCPUs (AMD EPYC).", "HSE06-D3(BJ) single points on 3 structures in the DFT code, with a search for lower electronic states (116 atoms): 860 s on 16 vCPUs (Intel Xeon).", "ωB97M-V single points on 3 structures in the DFT code, with a search for lower electronic states (116 atoms): 1,216 s on 16 vCPUs (AMD EPYC).", "r²SCAN+rVV10 force constants by finite differences in the DFT code, 6 runs (105 to 116 atoms): 79 to 1,465 s each on 16 vCPUs (AMD EPYC, Intel Xeon).", "r²SCAN+rVV10 force constants by finite differences in the DFT code, 2 runs (2 to 11 atoms): 107 to 296 s each on 8 vCPUs (AMD EPYC, Intel Xeon).", "HSE06-D3(BJ) single point, with a search for lower electronic states (116 atoms): 126 s on 16 vCPUs (AMD EPYC).", "ωB97M-V single point, with a search for lower electronic states (116 atoms): 485 s on 16 vCPUs (AMD EPYC)."]}